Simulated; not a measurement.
{"formula": "Cu2HgMnS4", "space_group": "I-42m", "property": "magnetic ground state among collinear orders", "method": {"name": "r²SCAN", "program": "dft", "known_error": "On metals of V to Ni other than oxides and halides in our tests, it told rightly whether a magnet has a net moment or is an antiferromagnet in 82 of 96, made strong magnets' net moments 14% too large on average, and gave moments to 13 of 22 that have no magnetic order. Its competing phases and elements may have used any of our builds. Put on one zero, their energies agreed within 0.13 meV per atom in nine of ten, but about one magnetic run in fifty ended in another state."}, "notes": ["The moments are spins alone, and a site's is that within a sphere whose radius is about 0.4 of its atom's shortest bond.", "The values with spin–orbit coupling rest on a further run, with no atom moved and the spins started along c. All the others leave it out.", "The polarisation is averaged over about 0.1 eV.", "Without a U, r²SCAN can turn an insulating sulfide or selenide with moments into a metal, as r²SCAN did GaV₄S₈ in our tests, though most such metals had no gap in HSE06 either.", "r²SCAN can give a metal moments that are too large, or that the real one lacks, and can choose the wrong order."], "caution": "Some of these results are doubtful; see the notes after them.", "values": {"magnetic_order": "ferrimagnetic", "kind_of_order_is_decided_in_this_method": true, "net_moment_μB_per_formula_unit": 3.0, "magnetisation_T": 0.22, "site_moments_μB": {"Cu": -0.25, "Mn": 3.59, "S": -0.11}, "spin_polarisation_at_fermi_level_percent": 100, "whole_band_gap_of_the_insulating_spin_eV": 1.44, "with_spin_orbit": {"sizes_of_spin_moments_μB": {"Cu": 0.25, "Mn": 3.6}, "net_spin_moment_μB_per_formula_unit": 3.0}, "without_it_on_the_same_k_points": {"sizes_of_spin_moments_μB": {"Cu": 0.25, "Mn": 3.6}, "net_spin_moment_μB_per_formula_unit": 3.0}, "list_of_orders": [{"order": "parallel spins on Mn with Cu opposed", "energy_meV_per_magnetic_atom": 0}, {"order": "spins opposed in 1/4 of the Mn–Mn pairs at 5.44 Å and 1/4 at 6.60 Å", "energy_meV_per_magnetic_atom": 59}, {"order": "spins opposed in half of the Mn–Mn pairs at 5.44 Å and half at 6.60 Å", "energy_meV_per_magnetic_atom": 104}, {"order": "spins opposed in all of the Mn–Mn pairs at 5.44 Å and half at 6.60 Å", "energy_meV_per_magnetic_atom": 118}]}, "structure": {"cell": {"a": 5.426, "c": 10.763}, "sites": [["Cu", "4d", 0, 0.5, 0.25], ["Hg", "2a", 0, 0, 0], ["Mn", "2b", 0, 0, 0.5], ["S", "8i", 0.2284, 0.2284, 0.3624]], "relaxed_in": "r²SCAN", "starting_structure": "a calculated one from the Alexandria database"}, "ground_state": {"method": "r²SCAN", "program": "dft", "energy_above_hull_meV_per_atom": 33}, "notes_on_the_results": {"notes": ["By their coarse meshes of k-points, the list's energies can be several meV off.", "This is the lowest state found from seven collinear starts. The list's distances and energies, per Mn, are from rougher runs with fewer k-points, on the structure relaxed from parallel spins. With the two compared states relaxed and with the full k-points, the best other state of short period whose large spins aren't parallel (spins opposed in half of the pairs at 5.44 Å and half at 6.60 Å) lies 100 meV per Mn higher. An order that turns over less often, as with two layers up and two down, or unevenly, as with one spin in four, lies closer to parallel spins, at +59 meV per Mn in the rougher runs, but isn't counted as the best other state. The list leaves out further states, from +177 up.", "It is a half-metal, with its gap in the minority spin."]}}